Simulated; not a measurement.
{"material": "amorphous SiO₂/largely crystalline HfO₂ with an oxide layer of 50% Bi and 50% Sn, at 3.6×10¹⁴ cations/cm²", "family": "thinner and thicker dipole layers between amorphous silica and largely crystalline hafnia", "design": {"dopant": "Bi", "codopant": "Sn", "share": 50, "cations": 4}, "added_cations_1e14_per_cm2": {"Bi": 1.81, "Sn": 1.81}, "method": "Learned potentials made this structure. NEP89 quenched the two films, and PET-MAD relaxed them, and then, with every mass set to 25 u, melted the middle of the stack at 5000 K, held it at 3200 K for 4.5 ps, cooled it to 1400 K in 9 ps and then to 100 K, and relaxed it. r²SCAN at 500 eV (PAW, Γ point, dipole correction) then relaxed it for up to 12 steps, towards 0.12 eV/Å. Atoms tagged 0 stayed where the potentials put them, and those tagged 2 moved as one body. The undoped stacks' and crystalline oxides' values were calculated beforehand in the DFT code, with the same PAW files. A threshold shift is the vacuum step of a blank, which is the same stack with a layer of HfO₂, less this stack's. The blank's layer has as many cations as this one. What HSE06 adds to the blank is taken from a blank with eight. No cell was tested for whether bonds still join the silica to the hafnia.", "check_against_measurements": "At this dose the method failed its check. With La, Al and Y, mean shifts from the blank were 0.165 V off, where predicting no shift gives 0.166, though the three came out in the measured order. From the stack with no layer, which wasn't the check's zero, they were 0.05 V off. The measured values were interpolated or scaled from other doses, and the other elements and quantities are unchecked at this one. No measured shift was compared for Bi. No measured shift was compared for Sn.", "limits": "There is no silicon channel, gate metal or fixed charge, and the layer was put at the interface by hand. The potentials have no explicit long-range electrostatics. PET-MAD's energies favour large dipoles more than r²SCAN's do, so it probably exaggerates differences between layers. The slab's free faces can set its gap. The melt's height is fixed by an assumed volume for each oxide, which the added thickness mostly repeats.", "note": "This is one small glass. Its step scatters from glass to glass by 0.6 to 1.2 V, depending on the layer, so only the mean of many is a prediction. A state's shares are as the DFT code divides it among the atoms, and another division would give other shares.", "zero_of_the_shifts": "The blank only adds HfO₂ to HfO₂, which should shift nothing, yet its vacuum step lies 0.21 ± 0.05 V from that of the stack with no layer, for an unknown cause. So the zero of these shifts is unsure by about that much, and those from the blank were mostly more negative than the measured ones. This layer's mean shift is negative from the blank and positive from the stack with no layer, so the calculation doesn't show which way it moves a threshold.", "threshold_shift_of_all_cells_V": {"mean": -0.192, "standard_error": 0.061, "cells": 123, "mean_from_the_stack_with_no_layer": 0.01}, "r2SCAN": {"vacuum_step_hafnia_less_silica_eV": -0.97, "slab_gap_eV": 3.417, "highest_filled_state_shares": {"O": 0.95, "Si": 0.0, "Hf": 0.05, "Bi": 0.0, "Sn": 0.0}, "lowest_empty_state_shares": {"O": 0.53, "Si": 0.01, "Hf": 0.19, "Bi": 0.01, "Sn": 0.27}, "threshold_shift_V": -0.427, "largest_force_left_eV_per_angstrom": 0.034, "dopants": {"Bi": {"effective_coordination_number": 3.65, "oxygen_bond_angstrom": 2.178, "share_of_its_oxygens_on_Si": 0.57, "share_of_its_oxygens_on_Hf": 0.43}, "Sn": {"effective_coordination_number": 5.13, "oxygen_bond_angstrom": 2.062, "share_of_its_oxygens_on_Si": 0.27, "share_of_its_oxygens_on_Hf": 0.73}}, "Si_O_Si_bridges": 43, "oxygens_on_one_Si": 10, "O_O_bonds": 0}, "structure_from_the_learned_potentials": {"cell_angstrom": [10.5, 10.5, 28.0], "elements": "O Si Si Si O O O Si O O O Si Si O Si O Si Si Si O Si O O Si O O O Si Si O O O O O Si O O Si O O Si O O O O Si O O Si O O O O Si O Si O O O Si Si O O Si O O O O O O O O O O O O O O O Hf O O O Hf O O O Hf O O Hf O Hf O O O O Hf O O O Hf O O Hf O O Hf Hf Hf O O O Hf O Hf O O O O O Hf Hf Hf Hf O O O Hf Hf O O Hf O O O Hf Hf Hf O Hf O O O O Bi O O O O Sn O Sn Bi O", "tags": "00111100000110111001000110100110001110100111110011010100111110001101111012212111111212121221211121122221122121122121221212122111122212221121222111111111111", "positions_angstrom": [[3.377, 3.662, 5.915], [4.443, 4.417, 6.898], [7.267, 6.729, 9.014], [3.945, 0.702, 12.406], [6.562, 5.171, 12.967], [1.222, 5.696, 12.109], [4.053, 10.207, 8.363], [3.452, 9.07, 7.36], [10.32, 10.194, 5.728], [0.429, 7.787, 7.011], [9.6, 4.135, 7.226], [4.116, 8.307, 11.905], [4.973, 10.148, 9.746], [0.727, 4.237, 5.271], [5.852, 5.69, 11.619], [4.714, 0.814, 10.913], [1.878, 6.707, 11.022], [1.226, 7.245, 8.36], [0.24, 4.218, 8.345], [4.974, 6.959, 12.185], [5.361, 7.169, 6.843], [0.87, 9.965, 8.183], [9.397, 2.346, 5.237], [7.946, 9.116, 13.312], [0.891, 1.32, 9.893], [4.699, 8.564, 6.456], [8.51, 2.237, 11.255], [9.644, 3.925, 5.639], [10.428, 0.563, 8.858], [2.577, 7.852, 11.923], [9.174, 10.399, 9.616], [4.219, 6.012, 6.776], [7.773, 5.666, 7.87], [6.551, 6.678, 5.851], [1.662, 2.078, 11.083], [4.966, 4.477, 10.961], [10.08, 3.831, 9.74], [0.819, 9.331, 6.683], [4.416, 1.751, 13.582], [2.749, 7.837, 8.198], [1.814, 3.294, 6.117], [8.243, 7.994, 9.298], [2.388, 1.024, 12.072], [4.215, 9.642, 12.854], [8.309, 3.228, 14.143], [1.429, 5.324, 13.685], [6.019, 4.172, 6.506], [0.948, 5.666, 8.456], [7.958, 9.425, 10.048], [6.577, 10.119, 9.481], [9.992, 1.498, 7.605], [9.394, 8.567, 13.779], [1.41, 1.772, 5.707], [3.677, 4.347, 9.97], [2.364, 9.515, 6.232], [7.235, 5.285, 6.361], [0.07, 4.456, 14.089], [2.72, 3.15, 10.496], [0.926, 7.527, 9.97], [9.631, 3.392, 11.226], [8.963, 4.656, 13.666], [4.112, 3.984, 8.423], [5.928, 7.349, 8.371], [10.37, 1.303, 6.023], [6.911, 6.085, 10.45], [0.496, 2.817, 11.947], [1.483, 3.366, 7.715], [7.832, 9.191, 11.649], [4.548, 8.754, 10.424], [9.078, 4.686, 12.042], [2.944, 5.79, 10.174], [8.346, 4.826, 5.244], [7.794, 0.188, 13.798], [3.399, 5.311, 20.945], [10.398, 0.06, 20.942], [1.452, 9.223, 18.405], [6.897, 7.839, 20.755], [5.292, 4.8, 15.396], [4.127, 1.799, 16.83], [4.931, 5.54, 17.326], [5.319, 6.577, 19.091], [1.888, 1.454, 18.754], [1.51, 6.701, 19.145], [10.399, 3.837, 22.331], [3.6, 9.697, 17.027], [8.647, 2.544, 22.702], [8.72, 1.415, 19.146], [1.648, 1.174, 21.225], [3.279, 6.739, 17.311], [5.147, 7.796, 22.71], [3.399, 3.836, 22.328], [0.16, 6.731, 16.95], [5.15, 1.173, 21.225], [2.082, 1.856, 15.463], [1.639, 4.0, 18.956], [7.006, 1.486, 17.204], [3.397, 2.585, 20.741], [0.1, 8.052, 15.252], [5.09, 1.428, 19.155], [1.652, 4.984, 22.762], [3.398, 0.058, 20.939], [8.648, 6.429, 21.242], [1.647, 2.543, 22.696], [8.582, 9.253, 19.081], [10.202, 7.914, 18.59], [8.648, 10.24, 22.759], [10.399, 5.313, 20.949], [6.893, 7.903, 18.599], [10.397, 9.093, 22.337], [1.584, 5.419, 17.492], [8.721, 3.855, 18.448], [5.148, 2.542, 22.697], [10.391, 2.589, 20.744], [7.091, 2.844, 18.688], [5.149, 4.983, 22.76], [1.881, 0.207, 16.905], [10.389, 7.84, 20.756], [8.646, 7.797, 22.717], [2.628, 4.285, 14.02], [6.897, 2.587, 20.742], [3.238, 4.194, 16.921], [8.648, 1.176, 21.227], [8.547, 0.025, 17.572], [5.15, 6.425, 21.238], [6.9, 3.836, 22.33], [6.847, 9.446, 17.151], [5.354, 3.925, 18.465], [8.559, 5.896, 14.602], [5.292, 0.182, 17.571], [3.398, 9.092, 22.334], [6.9, 5.312, 20.947], [1.649, 10.239, 22.756], [10.422, 2.787, 18.553], [5.147, 10.238, 22.757], [1.646, 7.797, 22.709], [8.65, 4.985, 22.763], [3.725, 3.036, 15.112], [3.446, 2.814, 18.579], [6.898, 9.091, 22.336], [0.389, 3.772, 16.758], [1.648, 6.426, 21.239], [6.899, 0.058, 20.942], [3.396, 7.836, 20.754], [1.249, 9.61, 15.419], [6.787, 8.145, 13.942], [0.049, 2.389, 15.158], [1.424, 6.628, 14.604], [10.303, 1.183, 17.094], [6.473, 6.751, 16.731], [5.092, 9.135, 18.96], [6.613, 6.296, 14.704], [8.572, 6.73, 19.075], [3.248, 8.266, 18.662], [7.138, 1.969, 12.843], [9.579, 8.949, 16.812]]}, "structure_after_r2SCAN": {"cell_angstrom": [10.5, 10.5, 28.0], "elements": "O Si Si Si O O O Si O O O Si Si O Si O Si Si Si O Si O O Si O O O Si Si O O O O O Si O O Si O O Si O O O O Si O O Si O O O O Si O Si O O O Si Si O O Si O O O O O O O O O O O O O O O Hf O O O Hf O O O Hf O O Hf O Hf O O O O Hf O O O Hf O O Hf O O Hf Hf Hf O O O Hf O Hf O O O O O Hf Hf Hf Hf O O O Hf Hf O O Hf O O O Hf Hf Hf O Hf O O O O Bi O O O O Sn O Sn Bi O", "tags": "00111100000110111001000110100110001110100111110011010100111110001101111012212111111212121221211121122221122121122121221212122111122212221121222111111111111", "positions_angstrom": [[3.377, 3.662, 5.915], [4.443, 4.417, 6.898], [7.28, 6.739, 8.99], [4.032, 0.658, 12.304], [6.645, 5.114, 12.858], [1.26, 5.669, 11.99], [4.053, 10.207, 8.363], [3.452, 9.07, 7.36], [10.32, 10.194, 5.728], [0.429, 7.787, 7.011], [9.6, 4.135, 7.226], [4.184, 8.276, 11.856], [5.033, 10.117, 9.683], [0.727, 4.237, 5.271], [5.88, 5.66, 11.558], [4.799, 0.78, 10.834], [1.92, 6.717, 10.956], [1.226, 7.245, 8.36], [0.24, 4.218, 8.345], [5.011, 6.914, 12.172], [5.361, 7.169, 6.843], [0.87, 9.965, 8.183], [9.397, 2.346, 5.237], [8.024, 9.105, 13.186], [0.914, 1.31, 9.874], [4.699, 8.564, 6.456], [8.565, 2.193, 11.251], [9.644, 3.925, 5.639], [10.428, 0.563, 8.858], [2.635, 7.856, 11.847], [9.186, 10.405, 9.609], [4.219, 6.012, 6.776], [7.773, 5.666, 7.87], [6.551, 6.678, 5.851], [1.71, 2.053, 11.049], [4.983, 4.454, 10.93], [10.1, 3.787, 9.725], [0.819, 9.331, 6.683], [4.572, 1.71, 13.421], [2.749, 7.837, 8.198], [1.814, 3.294, 6.117], [8.274, 7.993, 9.246], [2.472, 0.988, 11.994], [4.283, 9.613, 12.795], [8.427, 3.249, 14.143], [1.563, 5.254, 13.536], [6.019, 4.172, 6.506], [0.948, 5.666, 8.456], [7.963, 9.429, 9.966], [6.613, 10.107, 9.331], [9.992, 1.498, 7.605], [9.5, 8.531, 13.51], [1.41, 1.772, 5.707], [3.687, 4.352, 9.952], [2.364, 9.515, 6.232], [7.235, 5.285, 6.361], [0.207, 4.429, 14.002], [2.726, 3.164, 10.476], [0.927, 7.542, 9.954], [9.679, 3.346, 11.208], [9.112, 4.643, 13.626], [4.112, 3.984, 8.423], [5.928, 7.349, 8.371], [10.37, 1.303, 6.023], [6.939, 6.083, 10.415], [0.544, 2.768, 11.933], [1.483, 3.366, 7.715], [7.766, 9.231, 11.554], [4.661, 8.716, 10.387], [9.152, 4.654, 12.003], [2.995, 5.817, 10.107], [8.346, 4.826, 5.244], [7.91, 0.158, 13.744], [3.517, 5.156, 20.632], [10.516, -0.096, 20.629], [1.578, 9.085, 18.088], [7.016, 7.683, 20.442], [5.418, 4.656, 15.183], [4.215, 1.664, 16.555], [5.023, 5.4, 17.092], [5.431, 6.442, 18.809], [1.996, 1.307, 18.443], [1.614, 6.561, 18.838], [10.517, 3.682, 22.018], [3.717, 9.546, 16.694], [8.765, 2.388, 22.39], [8.824, 1.273, 18.827], [1.766, 1.018, 20.912], [3.384, 6.609, 17.028], [5.266, 7.64, 22.398], [3.517, 3.68, 22.015], [0.253, 6.602, 16.659], [5.268, 1.017, 20.912], [2.21, 1.763, 15.176], [1.738, 3.86, 18.674], [7.104, 1.354, 16.878], [3.515, 2.429, 20.429], [0.205, 7.956, 14.976], [5.212, 1.267, 18.845], [1.77, 4.828, 22.449], [3.516, -0.098, 20.626], [8.766, 6.274, 20.929], [1.766, 2.388, 22.383], [8.704, 9.128, 18.774], [10.312, 7.784, 18.291], [8.767, 10.084, 22.446], [10.517, 5.158, 20.637], [7.017, 7.776, 18.314], [10.515, 8.937, 22.025], [1.67, 5.291, 17.198], [8.821, 3.709, 18.135], [5.266, 2.386, 22.384], [10.509, 2.433, 20.431], [7.2, 2.692, 18.378], [5.267, 4.827, 22.448], [2.036, 0.102, 16.582], [10.507, 7.684, 20.443], [8.764, 7.641, 22.404], [2.762, 4.2, 13.769], [7.015, 2.431, 20.43], [3.338, 4.081, 16.672], [8.766, 1.021, 20.915], [8.654, -0.104, 17.258], [5.269, 6.269, 20.926], [7.018, 3.68, 22.017], [6.965, 9.306, 16.865], [5.453, 3.77, 18.196], [8.692, 5.936, 14.465], [5.399, 0.04, 17.254], [3.516, 8.936, 22.021], [7.018, 5.156, 20.634], [1.768, 10.083, 22.443], [10.523, 2.644, 18.25], [5.265, 10.083, 22.444], [1.764, 7.641, 22.396], [8.768, 4.829, 22.45], [3.866, 2.993, 14.907], [3.541, 2.673, 18.31], [7.017, 8.935, 22.024], [0.507, 3.61, 16.477], [1.767, 6.27, 20.926], [7.017, -0.097, 20.629], [3.514, 7.681, 20.441], [1.341, 9.522, 15.112], [6.883, 8.131, 13.834], [0.182, 2.225, 14.859], [1.637, 6.551, 14.456], [10.417, 1.04, 16.777], [6.555, 6.634, 16.497], [5.188, 8.998, 18.646], [6.723, 6.261, 14.52], [8.686, 6.595, 18.758], [3.357, 8.137, 18.355], [7.232, 1.974, 12.867], [9.693, 8.821, 16.512]]}, "run_times": ["melt and quench of 2 cells with the learned potential PET-MAD, 64 runs (155 atoms): 1,879 to 5,284 s each on 4 vCPUs (AMD EPYC, Intel Xeon).", "r²SCAN relaxation, 128 runs (155 atoms): 81 to 1,087 s each on 16 vCPUs (AMD EPYC, Intel Xeon).", "HSE06 single point, 4 runs (155 atoms): 502 to 830 s each on 16 vCPUs (AMD EPYC, Intel Xeon)."]}